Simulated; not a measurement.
{"formula": "K2UF6", "space_group": "P-62m", "property": "electronic permittivity and Born charges", "method": {"name": "HSE06 perturbation theory, with the ions held, on the structure from r²SCAN+U (U = 1 eV on uranium), in its magnetic order", "program": "dft", "known_error": "In our tests of HSE06 on 15 magnetic insulators, beside four in which it gave no value or didn't finish, the electronic permittivity was typically 6% from the measured one, and no crystal's mean error was much over 10%, except in two compounds of Eu, whose values were 20 and 51% too high."}, "notes": ["The indices and the reflectance, at normal incidence, hold well below the gap and above the vibrations, and the polarisability is by Clausius and Mossotti's relation. A single permittivity is a mean over directions, and the single index and the reflectance follow from the mean electronic permittivity. The principal indices are listed lowest first, and the birefringence is their spread.", "Tensors have x along a and y in the plane of a and b, and a Born tensor is that of the atom at its site's listed position, with a row for each direction of the field. An element's sites are numbered in the structure's order.", "The structure's stability wasn't tested in HSE06.", "The values leave out spin–orbit coupling.", "The remaining notes are on the crystal's structure and ground state.", "The ground state's moments on uranium are the spins alone, without the orbital moments that spin–orbit coupling brings. The real moments on uranium, and their order, may be quite different, or they may vanish.", "In our tests on UO₂, CeO₂ and CeF₃, the gap in r²SCAN+U was about 1 to 3 eV too narrow (against the measured gaps in Chen and Kaltsoyannis, J. Phys. Chem. C 126, 11426, 2022; Lukens et al., Chemical Science, 2023; and Itoh et al., Journal of Luminescence, 2009).", "With spin–orbit coupling a gap in r²SCAN+U is usually too narrow, so it needn't be nearer the real one than the gap without.", "r²SCAN+U can choose the wrong magnetic order, or give one to a crystal that really has none."], "structure": {"cell": {"a": 6.548, "c": 3.713}, "sites": [["K", "2c", "1/3", "2/3", 0], ["U", "1b", 0, 0, 0.5], ["F", "3f", 0.2272, 0, 0], ["F", "3g", 0.6536, 0, 0.5]], "relaxed_in": "r²SCAN+U (U = 1 eV on uranium)", "starting_structure": "a measured one from the Crystallography Open Database"}, "values": {"electronic_permittivity": 2.28, "refractive_index": 1.51, "principal_refractive_indices": [1.493, 1.493, 1.548], "birefringence": 0.054, "reflectance_below_the_gap": 0.041, "electronic_polarisability_Å3_per_formula_unit": 9.87, "electronic_permittivity_tensor": [[2.23, 0, 0], [0, 2.23, 0], [0, 0, 2.39]], "born_charges_e": [{"site": "K", "mean": 1.23, "tensor": [[1.3, 0.04, 0], [-0.04, 1.3, 0], [0, 0, 1.08]]}, {"site": "U", "mean": 4.92, "tensor": [[4.34, 0, 0], [0, 4.34, 0], [0, 0, 6.09]]}, {"site": "F1", "mean": -1.27, "tensor": [[-1.25, 0, 0], [0, -0.71, 0], [0, 0, -1.84]]}, {"site": "F2", "mean": -1.19, "tensor": [[-1.89, 0, 0], [0, -0.78, 0], [0, 0, -0.9]]}]}, "measured": ["Measured on K2UF6 (phase not stated): refractive index 1.484 (at 589 nm, middle principal value).", "Measured on K2UF6 (phase not stated): refractive index 1.512 (at 589 nm, greatest principal value)."], "ground_state": {"method": "r²SCAN+U", "program": "dft", "energy_above_hull_meV_per_atom": 0, "magnetic_order": "antiferromagnetic"}, "run_times": {"this_property": ["HSE06 single point (18 atoms, 3×3×3 k-mesh, spin-polarised): 1.8 min on 16 vCPUs (Intel Xeon).", "HSE06 DFPT permittivity and Born charges with their ground state (18 atoms, 3×3×3 k-mesh, spin-polarised): 6.8 min on 32 vCPUs (Intel Xeon).", "Together these used 4.1 vCPU-hours."]}}